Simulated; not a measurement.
{"formula": "Sr2Rh3CuZn4", "space_group": "P-4m2", "property": "Bader charges", "method": {"name": "r²SCAN, with Bader's analysis of the density", "program": "our DFT code", "known_error": "In our tests on over 100 crystals, our DFT code's and VASP's mean charges of an element differed by 0.01 e in the median, and by about 0.3 e at most, in perchlorates, where our DFT code's match a calculation with all the electrons."}, "notes": ["Sites are numbered by element in the order of the structure's list, and are given only where an element's atoms differ by 0.05 e or more.", "A Bader charge is not an oxidation state: in a salt it's usually smaller, and in an alloy it also counts how the atoms share the space.", "Our own script averages the atoms' charges, and gives any maximum of the density on a bond between two like atoms of a non-metal or metalloid to those atoms.", "Electrons between the atoms, as in an electride, count as an atom's unless the density has a maximum there."], "values": {"mean_charges_e": {"Sr": 1.38, "Rh": -0.94, "Cu": -0.19, "Zn": 0.06}, "charges_of_unlike_sites_e": {"Rh1": -0.77, "Rh2": -1.03, "Zn1": 0.15, "Zn2": 0.16, "Zn3": -0.03}, "mean_basin_volumes_Å3": {"Sr": 18.0, "Rh": 23.5, "Cu": 16.7, "Zn": 15.8}}, "structure": {"cell": {"a": 4.23, "c": 10.408}, "sites": [["Sr", "2g", 0, 0.5, 0.2513], ["Rh", "1a", 0, 0, 0], ["Rh", "2g", 0, 0.5, 0.6314], ["Cu", "1b", 0.5, 0.5, 0], ["Zn", "1c", 0.5, 0.5, 0.5], ["Zn", "1d", 0, 0, 0.5], ["Zn", "2g", 0, 0.5, 0.8728]], "relaxed_in": "r²SCAN", "starting_structure": "a calculated one from the Alexandria database"}, "ground_state": {"method": "r²SCAN", "program": "our DFT code", "energy_above_hull_meV_per_atom": 64, "magnetic_order": "none"}, "run_times": {"this_property": ["Our DFT code, r²SCAN single point with Bader charges (10 atoms, 486 k-points): 47 s on 4 vCPUs (AMD EPYC)."]}}